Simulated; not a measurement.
{"formula": "ZnGa2TeSe3", "space_group": "P1", "property": "piezoelectric response", "method": {"name": "r²SCAN+rVV10, from the Berry phases and stresses of strained cells, the Born charges and the vibrations at Γ, at 0 K, with the response to a field in r²SCAN", "program": "dft", "known_error": "In our tests of r²SCAN on three crystals like wurtzite, d₃₃ was 2 to 20% from the measured one, and a soft crystal's coefficients, or those whose electrons' and atoms' parts largely cancel, can be much further off."}, "notes": ["The coefficients are the independent ones of one domain, in Voigt's notation, with x along a and y in the plane of a and b. e is for a held strain, and d for a free crystal. Both change sign in the inverted crystal.", "The values leave out spin–orbit coupling.", "The remaining notes are on the crystal's structure and ground state.", "The gap in r²SCAN+rVV10 is typically 20 to 30% too narrow, by our tests.", "With spin–orbit coupling a gap in r²SCAN+rVV10 is usually too narrow, so it needn't be nearer the real one than the gap without."], "caution": "Some of these results are doubtful; see the notes after them.", "structure": {"cell": {"a": 5.637, "b": 5.667, "c": 6.764, "alpha": 113.46, "beta": 113.7, "gamma": 91.03}, "sites": [["Zn", "1a", 0, 0, 0], ["Ga", "1a", 0.5183, 0.486, 0.0026], ["Ga", "1a", 0.7764, 0.2599, 0.5149], ["Te", "1a", 0.3804, 0.8599, 0.284], ["Se", "1a", 0.1441, 0.1124, 0.7433], ["Se", "1a", 0.6214, 0.6186, 0.7418], ["Se", "1a", 0.9036, 0.3896, 0.2647]], "relaxed_in": "r²SCAN+rVV10", "starting_structure": "a calculated one from the Open Quantum Materials Database"}, "values": {"largest_longitudinal_e_C_per_m2": 0.16, "largest_longitudinal_d_pC_per_N": 2.0, "largest_shear_d_pC_per_N": 2.9, "size_of_hydrostatic_d_pC_per_N": 0.5, "largest_longitudinal_g_mV_m_per_N": 22.2, "largest_thickness_coupling_k2_percent": 0.3, "largest_shear_thickness_coupling_k2_percent": 0.3, "largest_clamped_film_e31f_C_per_m2": 0.1, "largest_harvesting_figure_GPa": 0.1, "e_C_per_m2": {"e11": 0.05, "e12": 0.01, "e13": 0.01, "e14": -0.05, "e15": -0.06, "e16": 0.02, "e21": 0.01, "e22": 0.02, "e23": 0.0, "e24": 0.0, "e25": -0.06, "e26": 0.01, "e31": -0.01, "e32": 0.02, "e33": 0.0, "e34": 0.01, "e35": 0.04, "e36": -0.09}, "d_pC_per_N": {"d11": 0.9, "d12": -0.2, "d13": -0.4, "d14": -1.6, "d15": -1.5, "d16": 0.4, "d21": 0.1, "d22": 0.5, "d23": -0.4, "d24": 0.1, "d25": -1.6, "d26": 0.3, "d31": -0.1, "d32": 0.6, "d33": -0.2, "d34": 0.4, "d35": 1.1, "d36": -2.5}}, "ground_state": {"method": "r²SCAN+rVV10", "program": "dft", "energy_above_hull_meV_per_atom": 13, "magnetic_order": "none"}, "notes_on_the_results": {"notes": ["Elastic constants, with the atoms free and no field: C₁₁ = 66.2, C₁₂ = 32.1, C₁₃ = 35.0, C₂₂ = 64.9, C₂₃ = 34.9, C₃₃ = 68.4, C₄₄ = 37.5, C₅₅ = 37.3 and C₆₆ = 36.4 GPa, among others.", "The longitudinal e is largest in size along (x, y, z) = (−0.70, −0.45, 0.56), at −0.16 C/m². Of that, +0.55 comes from the electrons with the atoms held, and −0.71 from the atoms' shifts.", "A plate's most nearly longitudinal thickness vibration has a coupling k² of up to 0.3%, with the plate's normal along (x, y, z) = (−0.75, −0.42, 0.52). Along it, the static permittivity with the cell held is 10.4, and the stiffness against stretching is 99 GPa. A shear thickness vibration's k² is up to 0.3%, with the normal along (x, y, z) = (−0.08, −0.66, 0.74). Its motion is along (x, y, z) = (0.99, −0.11, 0.06), with an e of 0.10 C/m² in size and a stiffness at zero field of 36.0 GPa. The static permittivity along that normal is 10.4.", "In a film that its substrate holds in the plane, the transverse coefficient e₃₁,f, which is the charge on its faces for a stretch in the plane, is up to 0.10 C/m² in size, with the film's normal along (x, y, z) = (−0.06, 0.09, 0.99). With that normal, e₃₁,f is +0.10 C/m² for a stretch along (x, y, z) = (−0.65, 0.75, −0.11), against −0.08 for one across that. Of the +0.10, −0.55 comes from the electrons with the atoms held, and +0.65 from the atoms' shifts, to which the vibration at 212 cm⁻¹ (48% Se, 34% Zn and 12% Ga, by kinetic energy) gives +0.40. The harvesting figure e₃₁,f²/ε is up to 0.10 GPa, with the normal along (x, y, z) = (−0.70, −0.44, 0.56), where the film's relative permittivity is 10.4.", "In size, the largest longitudinal d is 2.0 pC/N, along (x, y, z) = (−0.74, −0.42, 0.52). The largest voltage coefficient g of a plate with electrodes on its faces, which is d over the free crystal's permittivity, both along its normal, is 22.2 mV m/N, along (x, y, z) = (−0.75, −0.42, 0.52). The largest shear coefficient of any cut is 2.9 pC/N in size, with the field along (x, y, z) = (−0.69, 0.21, 0.69), and the shear in a plane that contains the field. The hydrostatic coefficient, which is the polarisation that an equal pressure on all sides gives, is 0.5 pC/N in size.", "The electrons' and the atoms' parts largely cancel, so e and the figures that follow from it are rough."]}, "run_times": {"this_property": ["r²SCAN+rVV10 finite-difference Γ-point phonons with their ground state (7 atoms, 100 k-points): 4.4 min on 16 vCPUs (AMD EPYC).", "r²SCAN DFPT permittivity and Born charges with their ground state (7 atoms, 100 k-points, 294-point k-mesh for the density and further k-points of its own for the field's response): 98 s on 16 vCPUs (AMD EPYC).", "r²SCAN+rVV10 single point with Berry-phase polarisation, 13 runs (7 atoms, 180 k-points): 7 to 35 s each on 16 vCPUs, summing to 3.2 min.", "Together these used 2.5 vCPU-hours."]}}